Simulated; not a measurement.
{"film": "Mo3Si", "face": "Mo₃Si(110)", "precursor": "MoOCl4", "co_reactants": ["SiH3Cl"], "about": "A calculated cycle of thermal atomic layer deposition (ALD), in growth on one face of the film itself, so it says nothing of nucleation on another material. Its values are calculated, and use a measurement only where they say so. The precursor and the process may never have been tried, and volatility wasn't calculated. * marks an adsorbed species, (g) a gas and (s) a solid. Formulas show which atoms are joined, and no multiple bonds.", "caveat": "In rev-vdW-DF2's tests of this slab with Cl, CO and an adatom, a finer k-mesh than the energies' moved an energy of adsorption by up to 0.008 eV (0.5%), a wider cell (where the site was the same) by 0.005 eV (0.3%), and more held layers by 0.05 eV (3.1%), where the percentages are of those energies' mean size.", "series": ["Thermal ALD on Mo₃Si(110) with SiH3Cl, in which the metal's precursor changes", "Thermal ALD on Mo₃Si(110) from MoOCl4, in which the co-reactant changes", "Thermal ALD from MoOCl4 and SiH3Cl, in which the film or its face changes"], "conditions": "MoOCl4 at 10 Pa for 2 s, then SiH3Cl at 100 Pa for 10 s, each followed by 5 s in vacuum.", "method": {"slab": "The slab was cut from the crystal at rev-vdW-DF2's lattice (a = 4.891 Å), and is 6.7 Å thick, with its lowest 44% of atoms held and Si outermost. In rev-vdW-DF2 it had the lowest surface energy of 15 endings of 5 low-index faces that aren't polar, each in its smallest cell, at chemical potentials midway between those of the film's equilibria with its two neighbouring solids.", "dft": "Plane-wave PAW DFT in our DFT code. Each adsorbed fragment and each step was calculated alone on a slab about 11 to 14 Å wide. Learned potentials proposed poses and paths, and rev-vdW-DF2 gave the structures and the adsorbates' harmonic vibrations. r²SCAN+rVV10, optB88-vdW and RPBE are single points on those. optB88-vdW is close kin to rev-vdW-DF2, so their agreement shows little. RPBE has no dispersion, and can leave a molecule unbound on those structures, which acts as a false barrier to its landing, so its kinetics means little for bulky precursors.", "network": "The steps were listed by rule: the loss of each ligand, the scissions of small fragments, chosen transfers of H and of ligands, and the ways to volatile products. A step outside that list may be faster. A metal complex or silane that any of our cycles doses is taken only in the pose in which it lands, even where a step makes it on the face. Some have a form that is lower by 0.2 to about 2 eV, so such a step can be far too slow.", "rates": "Harmonic transition-state theory, on the adsorbates' own modes less a saddle's lowest, with those under 50 cm⁻¹ raised to that, and ideal gases with their full entropy. There's no tunnelling, and equivalent paths count once. Diffusion and a molecule's landing in its adsorbed state are assumed to have no barrier. An atom joins or leaves a solid, with no barrier, as a bare adatom. On a flat face a lone one usually lies well above the solid, so the last ligand may leave more easily at a real step or island. A metal atom can also do so with one of the face's O, as at a kink, and in a further run with one halogen. Either can give etching, which may or may not be real. Where DFT's layers of a compound film's own elements, or of Al or Zn, gather into islands, atoms also pass straight between those and the solids, which can speed etching as well as growth, though a step's values are a lone adatom's. Other atoms first have to leave theirs.", "simulation": "Our own mean-field rate equations, with 15 sites a nm² and nothing fitted to measurements, ran from the clean face for up to 100 cycles. Residues can go on building up for thousands, so even a growth that isn't marked as still changing may later fall, or stop. By-products never return, one with a metal, Si or B but no C or H leaves no faster than its vapour pressure in that functional allows (where it isn't also a reactant, and the calculated solids and 100 Pa of O2 can make it up; RPBE's is often many powers of ten above the others', and can give false etching), and the face keeps its structure. In a cycle, residues stay on top and block the face, and a solid that their chemical potentials favour is only noted. The precursor was also run by itself, on the steps that all its cycles on this face share, and once more with its metal's carbides, nitrides, oxides and phosphides free to grow and one atomic layer of the film within reach. Any carbon of its own can also become graphite, with no barrier, in a third such run, and in no other. In those three its own O, and its N except on a nitride, are crowded as its other fragments are. No other solid has a surface of its own, so the model can miss the growth of an oxide that ends a real window. The cycles ended sooner only where they repeated exactly, or were very slow to integrate. Any others are marked as still changing if their deposit varied by over 5% plus 0.005 atoms a nm² in the last 30, unless they swing. A swing's mean can depend on the time steps. The metal and each calculated compound of the film's two elements can grow, with no barrier to nucleation or to mixing, though a bare metal atom reaches a compound only through its pure solid, and one atomic layer of the earlier film can react in each cycle, or in the whole of a reactant's run by itself. Many windows rest on that depth. Si or B that nothing takes up stays adsorbed, so its dose limits itself by assumption. Bare foreign adatoms that are under 1e-20 a site name no solid, unless the face also holds islands of them, or bare carbon chains.", "crowding": "A fragment's binding weakens as in DFT's layers of it, or of one with the same two or more atoms other than H, and steeply beyond the densest, which a small cell can make too sharp for a large ligand. Any other, and NH3, is raised by the layer's spreading pressure times its van der Waals footprint, and if it's volatile by at most its binding. Any attraction in DFT's layers is left out, unless single atoms gather into islands. A gas with a calculated vapour pressure counts as volatile above 1e-4 Pa, a sharp switch that can itself start or stop the growth. Only this cycle's own layers lend their curves, so another cycle on this face may crowd the same fragment differently. A molecule that may lie on top of the layer takes almost no room, so one that evaporates slowly can pile up past a layer. A metal complex's saddle is raised as its reactants are, and any other by the mean of its two sides. There are no hydrogen bonds between unlike species, so NH3 and H2O are hindered too much. In 5678 of our rev-vdW-DF2 calculations of a fragment or a saddle in a layer of another, made after this rule was chosen, the mean rise was 0.52 eV, and 0.80 eV by this rule, whose mean error was 0.50 eV (77% of the rises' mean size). 40% of those layers were of O, CO, Cl or F, and 75% on pure metals. A full layer can jam, since a step's products need their whole size in it, which can give a false lack of growth. Growth can be very sensitive to those sizes: making one residue 7% smaller cut one cycle's a hundredfold, and giving fragments that differ only in H their own sizes, in place of one, moved some onsets by over 200 K, in several functionals alike. The model also assumes that H crowds only H, that bare metal atoms crowd only each other, that a co-reactant's own O, N, halogen, Si, B, Al or Zn species crowd only each other (but for O beside a halide or oxide precursor), and that all the rest crowd each other. In DFT's layers those groups do crowd each other. The assumption stands in for a real layer's defects and for reactions on top of it, so the groups' amounts can add up to more than a real face holds. One further run has a single group."}, "checks_against_measurements": ["This model missed our pass mark against published processes (70% of each outcome right, and temperatures within 50 K, better than guessing their median and 75% in order). So did an earlier version, whose cases guided its changes. It ran at its own doses, on flat faces, and is fitted to no case, but wasn't built blind to any. Growth counted, self-limited or not, at any temperature that the paper tried, unless one foreign solid stayed favoured. The figures are rev-vdW-DF2's. Its new cases are too few for a pass. Of 6 processes that grew the metal, it grew it in 3, but all of those are just old cases with one more dose. In 6 that grew an oxide or a nitride, it grew no metal, but nothing else either. For 7 precursors, its temperatures of decomposition were a mean 219 K from the published ones (42% of the absolute temperature; +162 K with its sign), or 120 K (23%; +40 K) if their carbon can become graphite, against 85 K for guessing their median. Many of the published ones are only upper bounds, and one is disputed. On the old cases, which are no test of the changes, it grew the metal in 19 of the 24 that did (RPBE in 4, and rev-vdW-DF2 in 2 if every adsorbate crowds every other), and wrongly in 3 of the 11 that didn't. It was off by 78 K (16%; +58 K) in 18 lowest reported temperatures of growth, against 47 K for guessing, and by 267 K (50%; +255 K) in 8 of decomposition, or 126 K (24%; +37 K) with graphite, against 86 K. Temperatures outside 50 to 650 °C count as those ends, and without graphite 9 of the 15 precursors didn't decompose below 650 °C. Most of the processes that grew the metal burn the ligands of Ru, Rh or Ir, and none confirms the model's growth from a chloride, or of a silicide or an aluminide.", "Against the tabulated enthalpies of 26 whole reactions of 12 precursors (halides, carbonyls and RuO₄), for each molecule of precursor, the mean absolute error was 1.57 eV (47% of the mean size) in rev-vdW-DF2, 1.59 (47%) in r²SCAN+rVV10, 1.94 (57%) in optB88-vdW and 1.76 (52%) in RPBE. Every one was too far uphill in every method, so the methods' spread doesn't show this error. VASP repeated three of them in all but RPBE, and was a further 0.05 to 0.36 eV uphill (2% to 13% of the error). In rev-vdW-DF2, 93 differences between them of over 0.3 eV (5.1 on average) were 15% off, and 95% had the right sign. So rev-vdW-DF2 missed our pass mark (0.5 eV and 15%). For 3 that burn two precursors' ligands, the mean absolute error was 5.53 eV (8.9% of the mean size) in rev-vdW-DF2, 4.46 (7.1%) in r²SCAN+rVV10, 5.67 (9.1%) in optB88-vdW and 4.88 (7.8%) in RPBE. So rev-vdW-DF2 missed our pass mark (the same).", "Against 15 barriers of small molecules on Ru, Rh, Ir and NiAl, derived from measurements (three are those of functionals that match molecular beams, one of them RPBE), the mean absolute error was 0.41 eV (46% of the mean size) in rev-vdW-DF2, 0.50 (55%) in r²SCAN+rVV10, 0.35 (39%) in optB88-vdW and 0.16 (18%) in RPBE. On average rev-vdW-DF2 put the 7 from the gas 0.56 eV (77%) too low, the 5 splittings on the surface 0.29 eV (31%) too low and the 3 recombinations 0.28 eV (22%) too high. In rev-vdW-DF2, 29 differences between them of over 0.2 eV (0.87 on average) were 58% off, and 86% had the right sign. So rev-vdW-DF2 missed our pass mark (0.2 eV and 25%, with differences under 50% off and 85% right in sign). RPBE met it. Trends between faces are barely tested. No measured case had a halogen, a precursor or a large ligand, or was on Mo or a silicide.", "Against 9 binding energies of H, O and small molecules on Ru, Rh and Ir, derived from measurements, the mean absolute error was 0.33 eV (29% of the mean size) in rev-vdW-DF2, 0.49 (43%) in r²SCAN+rVV10, 0.33 (29%) in optB88-vdW and 0.29 (25%) in RPBE. In rev-vdW-DF2, all of them were too strong. RPBE's error is mostly that of NH₃ and two alkanes, which it binds too weakly or not at all. In rev-vdW-DF2, 7 differences between them of over 0.2 eV (0.61 on average) were 25% off, and 100% had the right sign. So rev-vdW-DF2 missed our pass mark (0.2 eV and 25%, with differences under 50% off and 85% right in sign). Trends between faces are barely tested. No measured case had a halogen, a precursor or a large ligand, or was on Mo or a compound."], "this_network": {"fragments": 47, "steps": {"with a saddle": 66, "with no saddle on their lowest proposed path": 4, "with an estimated top": 2, "dropped, since a fragment of theirs falls apart by itself": 1}, "layers": 9}, "how_steps_are_given": "Each functional's list is the reaction energy and the barrier (electronic, in eV), and log10 of the rate constant per second at 200, 300 and 400 °C. All are for the bare face, and count from reactants that lie apart, so crowding changes them. A rate is the constant times each reactant's coverage, and a landing's is for one site at its dose's pressure. The bonds and the prefactor are rev-vdW-DF2's, and the prefactor goes with the electronic barrier at 300 °C. The lists of fastest steps rank only scissions, chosen transfers and desorption, and not additions or most other reverse steps, which may be faster.", "cycle": {"simulation": "rev-vdW-DF2's at 325 °C", "outcome": "self-limited growth, off the film's composition; a dose converts or removes nearly all of the main solid within reach, so the amounts may depend on that assumed depth", "its last cycle's balance for each Mo atom, to two figures, without traces but with side reactions, which an endless supply of gas can make huge": "37 MoOCl4(g) + 19 SiH3Cl(g) → MoSi2(s) + 4.2 MoCl4(g) + 27 MoOCl3(g) + 5.2 MoO2Cl2(g) + 6.2 SiCl4(g) + 0.34 SiHCl3(g) + 1.8 SiH2Cl2(g) + 8.9 SiCl2(g) + 6.4 Cl2(g) + 27 H2(g) + 0.16 HCl(g)", "doubt": "For its gases to leave at 325 °C, the model's crowding has to weaken their binding: Cl2's by at least 1.9 eV. On a real face they may stay, or react in another way.", "route": "One closed route along that cycle's net flows, for one unit of MoSi2. Others run beside it, so its net reaction needn't be the balance.", "net": {"reaction": "2 MoOCl4(g) + 14/3 SiH3Cl(g) → MoSi2(s) + MoO2Cl2(g) + 8/3 SiCl4(g) + 7 H2(g)", "electronic energy, and free energy at 200, 300 and 400 °C with each gas at 1 bar, in eV": {"rev-vdW-DF2": [-5.61, -7.44, -7.76, -8.1], "r²SCAN+rVV10": [-5.96, -7.78, -8.11, -8.45], "optB88-vdW": [-4.93, -6.75, -7.08, -7.41], "RPBE": [-4.93, -6.75, -7.08, -7.42]}, "agreement": "The functionals agree on the sign at 300 °C, where they differ by up to 1.03 eV, or 14% of its mean size.", "by_other_methods": {"about": "Enthalpy at 298 K, partly from measurement. The gases and the solid's free atoms are in each method, in Gaussians, with rev-vdW-DF2's vibrations. The atoms condense by their elements' measured enthalpies of sublimation (CRC Handbook, 2000), and a compound forms from its elements in rev-vdW-DF2. It has no spin–orbit coupling, whose lowering of a heavy atom would put deposition further downhill. No rate or simulation uses it. Against the tabulated enthalpies of 12 reductions of gaseous halides and oxides by H₂, the mean absolute error was 0.46 eV (20% of the mean size) in ωB97M-V, 0.55 (23%) in ωB97M(2) and 0.35 (15%) in CCSD(T). So ωB97M-V missed our pass mark (0.5 eV and 15%). On the 26 reactions by which the slabs' methods were checked, the mean absolute error was 0.72 eV (21% of the mean size) in ωB97M-V, 0.85 (25%) in ωB97M(2) and 0.32 (9.4%) in CCSD(T). On the 3 that burn ligands, the mean absolute error was 1.68 eV (2.7% of the mean size) in ωB97M-V, 1.68 (2.7%) in ωB97M(2) and 0.32 (2.1%) in CCSD(T) (on the 1 that gave a value). No scored case had Rh or Ir.", "enthalpy_at_25_°C_eV": {"CCSD(T)": -7.97, "ωB97M-V": -8.06, "ωB97M(2)": -7.29}}}, "doses": [{"dose": "MoOCl4", "sum": "2 MoOCl4(g) + 3/2 Si* → Mo(s) + MoO2Cl2(g) + 3/2 SiCl4(g)", "steps": [{"step": "MoOCl4(g) → MoOCl4*", "times": "2", "rev-vdW-DF2": [-3.48, 0.0, 3.7, 3.7, 3.6], "r²SCAN+rVV10": [-3.67, 0.0, 3.7, 3.7, 3.6], "optB88-vdW": [-3.5, 0.0, 3.7, 3.7, 3.6], "RPBE": [-1.64, 0.0, 3.7, 3.7, 3.6]}, {"step": "MoOCl4* → MoOCl3* + Cl*", "times": "2", "rev-vdW-DF2": [-0.45, 0.08, 11.8, 11.9, 12.1], "r²SCAN+rVV10": [-0.44, 0.06, 12.0, 12.1, 12.2], "optB88-vdW": [-0.39, 0.05, 12.0, 12.1, 12.2], "RPBE": [-0.2, 0.01, 12.5, 12.5, 12.5], "bonds_at_the_saddle": "Mo–Cl 3.22 Å", "log10_prefactor": 12.6}, {"step": "MoOCl3* → MoOCl2* + Cl*", "times": "2", "rev-vdW-DF2": [-0.19, 0.14, 11.7, 11.9, 12.1], "r²SCAN+rVV10": [-0.18, 0.18, 11.3, 11.6, 11.8], "optB88-vdW": [-0.19, 0.12, 11.8, 12.1, 12.2], "RPBE": [-0.49, 0.0, 13.0, 13.1, 13.1], "bonds_at_the_saddle": "Mo–Cl 3.65 Å", "log10_prefactor": 13.1}, {"step": "MoOCl2* → MoOCl* + Cl*", "rev-vdW-DF2": [-0.03, 0.13, 11.4, 11.7, 11.8], "r²SCAN+rVV10": [-0.09, 0.12, 11.5, 11.7, 11.9], "optB88-vdW": [-0.02, 0.14, 11.3, 11.6, 11.8], "RPBE": [-0.2, 0.21, 10.6, 11.0, 11.2], "bonds_at_the_saddle": "Mo–Cl 2.75 Å", "log10_prefactor": 12.8}, {"step": "MoOCl* → MoO* + Cl*", "rev-vdW-DF2": [0.6, 3.1, 4.7, 5.9], "r²SCAN+rVV10": [0.75, 0.97, 2.0, 3.8, 5.1], "optB88-vdW": [0.62, 2.9, 4.6, 5.7], "RPBE": [0.63, 1.02, 1.5, 3.4, 4.7], "bonds_at_the_saddle": "Mo–Cl 3.73 Å", "log10_prefactor": 12.4}, {"step": "MoO* → Mo(s) + O*, as at a kink, with no saddle by assumption", "reaction_energy_eV": {"rev-vdW-DF2": -0.57, "r²SCAN+rVV10": -0.6, "optB88-vdW": -0.57, "RPBE": -0.37}}, {"step": "MoOCl2* + O* → MoO2Cl2*", "rev-vdW-DF2": [-0.03, 0.7, 5.7, 7.0, 7.9], "r²SCAN+rVV10": [-0.09, 0.63, 6.4, 7.6, 8.4], "optB88-vdW": [-0.02, 0.68, 5.8, 7.1, 8.0], "RPBE": [0.2, 0.75, 5.1, 6.5, 7.5], "bonds_at_the_saddle": "Mo–O 2.71 Å", "log10_prefactor": 13.1}, {"step": "MoO2Cl2* → MoO2Cl2(g)", "rev-vdW-DF2": [2.97, 2.97, -12.4, -7.0, -3.3], "r²SCAN+rVV10": [3.19, 3.19, -14.7, -8.9, -4.9], "optB88-vdW": [2.95, 2.95, -12.2, -6.9, -3.2], "RPBE": [0.97, 0.97, 8.9, 10.6, 11.7], "log10_prefactor": 19.1}, {"step": "Cl* + Si* → SiCl*", "times": "3/2", "rev-vdW-DF2": [0.14, 0.37, 8.5, 9.2, 9.6], "r²SCAN+rVV10": [0.07, 0.43, 7.8, 8.7, 9.2], "optB88-vdW": [0.07, 0.35, 8.7, 9.4, 9.8], "RPBE": [-0.12, 0.26, 9.6, 10.1, 10.5], "bonds_at_the_saddle": "Si–Cl 2.30 Å", "log10_prefactor": 12.5}, {"step": "SiCl* + Cl* → SiCl2*", "times": "3/2", "rev-vdW-DF2": [-0.01, 0.41, 8.0, 8.8, 9.3], "r²SCAN+rVV10": [0.02, 0.48, 7.3, 8.2, 8.8], "optB88-vdW": [-0.05, 0.39, 8.2, 9.0, 9.5], "RPBE": [0.03, 0.33, 8.8, 9.5, 9.9], "bonds_at_the_saddle": "Cl–Si 2.25 Å", "log10_prefactor": 12.4}, {"step": "SiCl2* + Cl* → SiCl3*", "times": "3/2", "rev-vdW-DF2": [-0.09, 0.25, 10.3, 10.8, 11.1], "r²SCAN+rVV10": [-0.09, 0.33, 9.4, 10.0, 10.5], "optB88-vdW": [-0.14, 0.22, 10.6, 11.0, 11.3], "RPBE": [-0.15, 0.29, 9.8, 10.4, 10.8], "bonds_at_the_saddle": "Si–Cl 3.01 Å", "log10_prefactor": 12.9}, {"step": "SiCl3* + Cl* → SiCl4*", "times": "3/2", "note": "Its top is the highest of several saddles.", "rev-vdW-DF2": [1.21, 1.47, -3.3, -0.5, 1.4], "r²SCAN+rVV10": [1.04, 1.39, -2.5, 0.1, 2.0], "optB88-vdW": [1.14, 1.47, -3.3, -0.5, 1.4], "RPBE": [0.78, 1.41, -2.6, 0.0, 1.9], "bonds_at_the_saddle": "Si–Cl 2.14 Å", "log10_prefactor": 12.4}, {"step": "SiCl4* → SiCl4(g)", "times": "3/2", "rev-vdW-DF2": [0.43, 0.43, 11.7, 12.3, 12.7], "r²SCAN+rVV10": [0.47, 0.47, 11.3, 11.9, 12.4], "optB88-vdW": [0.54, 0.54, 10.6, 11.3, 11.9], "RPBE": [-0.3, 0.0, 13.0, 13.1, 13.1], "log10_prefactor": 16.1}]}, {"dose": "SiH3Cl", "sum": "Mo(s) + 14/3 SiH3Cl(g) → MoSi2(s) + 7/6 SiCl4(g) + 7 H2(g) + 3/2 Si*", "steps": [{"step": "SiH3Cl(g) → SiH3Cl*", "times": "14/3", "rev-vdW-DF2": [-1.57, 0.0, 5.0, 5.0, 4.9], "r²SCAN+rVV10": [-1.69, 0.0, 5.0, 5.0, 4.9], "optB88-vdW": [-1.43, 0.0, 5.0, 5.0, 4.9], "RPBE": [-0.9, 0.0, 5.0, 5.0, 4.9]}, {"step": "SiH3Cl* → SiH2Cl* + H*", "times": "14/3", "rev-vdW-DF2": [0.25, 0.25, 10.6, 11.1, 11.5], "r²SCAN+rVV10": [0.32, 0.32, 9.9, 10.6, 11.0], "optB88-vdW": [0.27, 0.27, 10.5, 11.0, 11.4], "RPBE": [0.29, 0.29, 10.2, 10.8, 11.2], "bonds_at_the_saddle": "Si–H 2.34 Å", "log10_prefactor": 13.4}, {"step": "SiH2Cl* → SiHCl* + H*", "times": "14/3", "rev-vdW-DF2": [0.09, 0.12, 12.2, 12.3, 12.5], "r²SCAN+rVV10": [0.01, 0.02, 13.0, 13.1, 13.1], "optB88-vdW": [0.2, 0.22, 11.0, 11.4, 11.7], "RPBE": [0.14, 0.14, 11.6, 11.9, 12.1], "bonds_at_the_saddle": "Si–H 2.25 Å", "log10_prefactor": 13.4}, {"step": "SiHCl* → SiCl* + H*", "times": "14/3", "rev-vdW-DF2": [0.21, 0.21, 10.8, 11.3, 11.6], "r²SCAN+rVV10": [0.2, 0.2, 11.0, 11.4, 11.7], "optB88-vdW": [0.26, 0.26, 10.3, 10.8, 11.2], "RPBE": [0.26, 0.26, 10.3, 10.8, 11.2], "bonds_at_the_saddle": "Si–H 2.40 Å", "log10_prefactor": 13.1}, {"step": "SiCl* → Cl* + Si*", "times": "7/2", "rev-vdW-DF2": [-0.14, 0.24, 10.0, 10.4, 10.7], "r²SCAN+rVV10": [-0.07, 0.36, 8.7, 9.3, 9.8], "optB88-vdW": [-0.07, 0.27, 9.6, 10.1, 10.5], "RPBE": [0.12, 0.39, 8.4, 9.1, 9.6], "bonds_at_the_saddle": "Si–Cl 2.30 Å", "log10_prefactor": 12.5}, {"step": "SiCl* + Cl* → SiCl2*", "times": "7/6", "values": "as above"}, {"step": "SiCl2* + Cl* → SiCl3*", "times": "7/6", "values": "as above"}, {"step": "SiCl3* + Cl* → SiCl4*", "times": "7/6", "values": "as above"}, {"step": "SiCl4* → SiCl4(g)", "times": "7/6", "values": "as above"}, {"step": "3 Mo(s) + Si* → Mo3Si(s)", "times": "1/3", "reaction_energy_eV": {"r²SCAN+rVV10": -1.03, "optB88-vdW": -0.8, "RPBE": -0.95}}, {"step": "5/4 Mo3Si(s) + Si* → 3/4 Mo5Si3(s)", "times": "4/15", "reaction_energy_eV": {"rev-vdW-DF2": -0.36, "r²SCAN+rVV10": -0.43, "optB88-vdW": -0.37, "RPBE": -0.46}}, {"step": "1/7 Mo5Si3(s) + Si* → 5/7 MoSi2(s)", "times": "7/5", "reaction_energy_eV": {"rev-vdW-DF2": -0.2, "r²SCAN+rVV10": -0.25, "optB88-vdW": -0.17, "RPBE": -0.26}}, {"step": "2 H* → H2*", "times": "7", "rev-vdW-DF2": [-0.2, 0.04, 13.0, 13.1, 13.1], "r²SCAN+rVV10": [-0.16, 0.1, 13.0, 13.1, 13.1], "optB88-vdW": [-0.27, 0.0, 13.0, 13.1, 13.1], "RPBE": [-0.3, 0.0, 13.0, 13.1, 13.1], "bonds_at_the_saddle": "H–H 1.39 Å", "log10_prefactor": 13.4}, {"step": "H2* → H2(g)", "times": "7", "rev-vdW-DF2": [0.38, 0.38, 11.6, 12.2, 12.5], "r²SCAN+rVV10": [0.45, 0.45, 10.9, 11.5, 12.0], "optB88-vdW": [0.32, 0.32, 12.2, 12.6, 12.9], "RPBE": [0.16, 0.16, 13.0, 13.1, 13.1], "log10_prefactor": 15.5}]}]}, "competing_reactions": {"fastest_steps_of_each_reactant_and_ligand": {"MoOCl4*": [{"step": "MoOCl4* → MoOCl3* + Cl*", "values": "as above"}, {"step": "MoOCl4* → MoCl4* + O*", "rev-vdW-DF2": [-0.13, 0.47, 8.1, 8.9, 9.6], "r²SCAN+rVV10": [-0.05, 0.45, 8.3, 9.1, 9.7], "optB88-vdW": [-0.12, 0.46, 8.2, 9.1, 9.7], "RPBE": [-0.07, 0.45, 8.3, 9.2, 9.7], "bonds_at_the_saddle": "Mo–O 2.76 Å", "log10_prefactor": 13.1}, {"step": "MoOCl4* + Si* → MoOCl3* + SiCl*", "rev-vdW-DF2": [-0.31, 0.64, 6.0, 7.2, 8.1], "r²SCAN+rVV10": [-0.37, 0.73, 5.1, 6.5, 7.4], "optB88-vdW": [-0.32, 0.67, 5.7, 7.0, 7.8], "RPBE": [-0.32, 0.49, 7.6, 8.5, 9.2], "bonds_at_the_saddle": "Mo–Cl 3.46 Å, Cl–Si 2.52 Å", "log10_prefactor": 12.9}, {"step": "MoOCl4* → MoOCl4(g)", "rev-vdW-DF2": [3.48, 3.48, -18.2, -11.9, -7.5], "r²SCAN+rVV10": [3.67, 3.67, -20.2, -13.5, -8.9], "optB88-vdW": [3.5, 3.5, -18.3, -12.0, -7.6], "RPBE": [1.64, 1.64, 1.5, 4.4, 6.4], "log10_prefactor": 18.8}], "SiH3Cl*": [{"step": "SiH3Cl* → SiH2Cl* + H*", "values": "as above"}, {"step": "SiH3Cl* → SiH3* + Cl*", "rev-vdW-DF2": [0.08, 0.22, 10.4, 10.8, 11.0], "r²SCAN+rVV10": [0.09, 0.23, 10.2, 10.6, 10.9], "optB88-vdW": [0.13, 0.24, 10.1, 10.6, 10.9], "RPBE": [0.23, 0.29, 9.6, 10.1, 10.5], "bonds_at_the_saddle": "Si–Cl 2.63 Å", "log10_prefactor": 12.7}, {"step": "SiH3Cl* → SiH3Cl(g)", "rev-vdW-DF2": [1.57, 1.57, 0.6, 3.4, 5.3], "r²SCAN+rVV10": [1.69, 1.69, -0.7, 2.4, 4.5], "optB88-vdW": [1.43, 1.43, 2.0, 4.6, 6.4], "RPBE": [0.9, 0.9, 7.8, 9.3, 10.4], "log10_prefactor": 17.2}]}, "the_precursor_alone": {"about": "One dose and purge of the precursor on the clean face at 400 °C, in rev-vdW-DF2's simulation.", "gases_given_off_less_taken_up_per_nm2": {"MoOCl4(g)": -230, "MoOCl3(g)": 220, "Cl2(g)": 97, "MoCl4(g)": 16, "SiCl4(g)": 3.8, "MoO2Cl2(g)": 2.1, "Cl(g)": 0.0054}, "left_on_each_nm2": {"O*": 11, "Cl*": 0.33, "MoO2*": 0.07}, "doubt": "For its gases to leave at 400 °C, the model's crowding has to weaken their binding: Cl2's by at least 1.6 eV. On a real face they may stay, or react in another way.", "one_of_its_routes": "MoOCl4(g) → MoOCl3(g) + 1/2 Cl2(g)", "steps": [{"step": "MoOCl4(g) → MoOCl4*", "values": "as above"}, {"step": "MoOCl4* → MoOCl3* + Cl*", "values": "as above"}, {"step": "MoOCl3* → MoOCl3(g)", "rev-vdW-DF2": [3.24, 3.24, -13.8, -8.0, -3.9], "r²SCAN+rVV10": [3.25, 3.25, -13.9, -8.0, -4.0], "optB88-vdW": [3.18, 3.18, -13.2, -7.4, -3.4], "RPBE": [1.2, 1.2, 8.0, 10.0, 11.4], "log10_prefactor": 20.5}, {"step": "2 Cl* → Cl2(g)", "times": "1/2", "note": "No minimum was found for Cl2*, whose pieces stand for it.", "rev-vdW-DF2": [3.86, 3.86, -25.1, -18.1, -13.2], "r²SCAN+rVV10": [4.08, 4.08, -27.5, -20.1, -14.9], "optB88-vdW": [3.89, 3.89, -25.5, -18.4, -13.5], "RPBE": [3.16, 3.16, -17.6, -11.9, -7.9], "log10_prefactor": 15.8}]}, "by_thermodynamics": {"about": "Each reactant's most favourable overall reaction by itself or with the film, whatever its rate, among the calculated solids and this network's gases, by rev-vdW-DF2's free energy at 300 °C.", "MoOCl4": {"reaction": "1/2 Mo3Si(s) + MoOCl4(g) → 2 MoCl2(s) + 1/2 SiO2(s) + 1/2 Mo(s)", "electronic energy, and free energy at 200, 300 and 400 °C with each gas at 1 bar, in eV": {"rev-vdW-DF2": [-3.54, -2.34, -2.11, -1.88], "r²SCAN+rVV10": [-4.07, -2.88, -2.65, -2.42], "optB88-vdW": [-3.91, -2.71, -2.48, -2.25], "RPBE": [-2.03, -0.84, -0.61, -0.38]}, "agreement": "The functionals agree on the sign at 300 °C, where they differ by up to 2.04 eV, or 104% of its mean size."}, "SiH3Cl": {"reaction": "15/16 Mo3Si(s) + SiH3Cl(g) → 9/16 Mo5Si3(s) + 1/4 SiCl4(g) + 3/2 H2(g)", "electronic energy, and free energy at 200, 300 and 400 °C with each gas at 1 bar, in eV": {"rev-vdW-DF2": [-0.74, -1.08, -1.14, -1.2], "r²SCAN+rVV10": [-0.75, -1.09, -1.15, -1.21], "optB88-vdW": [-0.6, -0.94, -1.0, -1.06], "RPBE": [-0.57, -0.91, -0.97, -1.04]}, "agreement": "The functionals agree on the sign at 300 °C, where they differ by up to 0.18 eV, or 17% of its mean size."}}, "decomposition_in_the_gas": {"method": "Single points in Gaussian bases in our DFT code, on PBE0-D3(BJ) structures, for the single steps that a search with the learned potential OrbMol-v2 found likeliest. Saddles have transition-state theory's rates, and bonds that break without one a ceiling, from rejoining at every collision. The rates are for 10 Pa of the vapour in 100 Pa of N2, and are forward ones alone, so less is lost where the products rejoin. Surfaces, chains and routes of several steps aren't counted, and can be far faster. Against 5 measured rates of silanes' and aluminium alkyls' eliminations at high pressure, the rates were off by a mean factor of 18.1 in ωB97M-V, 19.8 in PBE0-D3(BJ) and 86.0 in r²SCAN-D4. As free-energy barriers, in ωB97M-V, 8 differences between them of over 0.2 eV (0.68 on average) were 29% off, and 100% had the right sign. So ωB97M-V missed our pass mark (tenfold, with differences under 50% off and 85% right in sign). No transition metal's rate was checked, nor the slowing at low pressure. These rates aren't in the simulation.", "MoOCl4": {"fastest_at_400_°C": "MoOCl4 → MoOCl3 + Cl", "log10 of a ceiling on the calculated channels' forward rate per second at 200, 300 and 400 °C": {"ωB97M-V": [-3.8, -0.9, 1.0], "PBE0-D3(BJ)": [-5.6, -2.3, -0.1], "r²SCAN-D4": [-8.2, -4.3, -1.8], "ωB97M(2)": [-5.7, -2.4, -0.2], "CCSD(T)": [-4.7, -1.6, 0.4]}}, "SiH3Cl": {"fastest_at_400_°C": "SiH3Cl → SiHCl + H2", "log10 of the calculated channels' forward rate per second at 200, 300 and 400 °C": {"ωB97M-V": [-16.1, -11.2, -7.7], "PBE0-D3(BJ)": [-14.9, -10.2, -6.9], "r²SCAN-D4": [-14.4, -9.8, -6.6], "ωB97M(2)": [-17.2, -12.1, -8.5], "CCSD(T)": [-16.5, -11.5, -8.0]}}}}, "simulated_growth": {"about": "Simulated every 25 °C. Growth is the metal's atoms a nm² in the last cycle, and counts from 0.15. It's unlimited, as in chemical vapour deposition, if it's over 30 or if a dose of the precursor by itself still deposits over a quarter as much after 200 to 1,900 s of it, on the shared steps, which lack any traps or routes that this cycle's add. That deposit may then still be changing, by tenfold or more. What one reactant deposits otherwise is named at about that share, and etching is a net loss of the metal. Such rates assume an endless supply of gas. Self-limited growth needn't be saturated, since the cycle may clear the residues that stop a reactant by itself. A window is where growth is self-limited, the metal's share of the deposit is within 9 at.% of the film's, the precursor doesn't go on depositing with its residues, and no foreign solid is named. One is named only if it's favoured at the end of every dose (in unlimited growth, of the precursor's), among the elements and the incomplete set of compounds, nearly all binary, that were calculated. The face also has to hold over one atom a nm² of each of its foreign elements, even if only in whole ligands, so a solid may be favoured within a window too. Of several, the one that gains most for each of its atoms is named, though another may be more stable. Where the cycles swing, and no solid passes that test in all of them, one that passes it in over half of them is named. All four functionals put every checked deposition from a halide, a carbonyl or RuO4 too far uphill, by about half of its enthalpy's mean size, so a lack of growth, or etching, may be false even where they agree.", "doubt": "MoOCl3 or SiO leaves as fast as its vapour pressure in the model allows at 550 to 650 °C in rev-vdW-DF2; 50 and 550 to 650 °C in optB88-vdW; 425 to 500 °C in RPBE. That rate is an upper bound, and the pressure can be several powers of ten off, so any etching, onset or end of growth there is unsure. At 150 to 200 °C in RPBE the cycles don't settle, but swing, and their mean is given. Such swings need the model's uniform layer, and may not be real. Up to 400 °C the film is etched as MoOCl3 in only some functionals (125 to 400 °C in RPBE), so that may be their error. In rev-vdW-DF2 at 50 to 125 and 200 to 400 °C a dose converts or removes nearly all of the main solid in the one layer within reach, so with a deeper reach it might go on. Near or below the simulated amounts of O*, DFT's layers rebuild the face or react, so their saturation is unsure, and a real face may go on reacting.", "rev-vdW-DF2": {"outcomes": {"50 to 125 °C": "no growth of Mo3Si, with solid SiO2 favoured; a dose converts or removes nearly all of the main solid within reach, so the amounts may depend on that assumed depth", "150 to 175 °C": "no growth of Mo3Si, with solid SiO2 favoured", "200 °C": "no growth of Mo3Si, with solid SiO2 favoured; a dose converts or removes nearly all of the main solid within reach, so the amounts may depend on that assumed depth", "225 °C": "no growth of Mo3Si; a dose converts or removes nearly all of the main solid within reach, so the amounts may depend on that assumed depth", "250 to 400 °C": "self-limited growth, off the film's composition; a dose converts or removes nearly all of the main solid within reach, so the amounts may depend on that assumed depth", "425 to 650 °C": "etching; a dose converts or removes nearly all of the main solid within reach, so the amounts may depend on that assumed depth"}, "°C": [100, 150, 200, 250, 300, 350, 400], "Mo in a cycle": [0, 0, 0.0078, 0.44, 2.2, 4.7, 2.2], "Si in a cycle": [0, 0, 0.016, 0.88, 4.4, 9.4, 4.4], "Mo from the precursor alone": [0, 0, 0, 0, 0, 0, 0], "where_the_layer_swings_from_cycle_to_cycle_so_that_the_last_ones'_mean_is_given": "225 °C", "at_225_°C_where_the_cycles_give_no_growth": {"left_on_each_nm2": {"Si*": 17, "O*": 6.0, "Cl*": 0.34}}}, "r²SCAN+rVV10": {"outcomes": {"50 to 525 °C": "no growth of Mo3Si, with solid SiO2 favoured", "550 to 650 °C": "etching; a dose converts or removes nearly all of the main solid within reach, so the amounts may depend on that assumed depth"}, "°C": [100, 150, 200, 250, 300, 350, 400], "Mo in a cycle": [0, 0, 0, 0, 0, 0, 0], "Si in a cycle": [0, 0, 0, 0, 0, 0, 0], "Mo from the precursor alone": [0, 0, 0, 0, 0, 0, 0], "at_400_°C_where_the_cycles_give_no_growth": {"left_on_each_nm2": {"Si*": 21, "O*": 16}}}, "optB88-vdW": {"outcomes": {"50 °C": "no growth of Mo3Si", "75 to 125 °C": "no growth of Mo3Si, with solid SiO2 favoured; a dose converts or removes nearly all of the main solid within reach, so the amounts may depend on that assumed depth", "150 to 200 °C": "no growth of Mo3Si, with solid SiO2 favoured", "225 to 250 °C": "no growth of Mo3Si; a dose converts or removes nearly all of the main solid within reach, so the amounts may depend on that assumed depth", "275 to 400 °C": "self-limited growth, off the film's composition; a dose converts or removes nearly all of the main solid within reach, so the amounts may depend on that assumed depth", "425 to 650 °C": "etching; a dose converts or removes nearly all of the main solid within reach, so the amounts may depend on that assumed depth"}, "°C": [100, 150, 200, 250, 300, 350, 400], "Mo in a cycle": [0, 0, 0, 0.14, 1.1, 3.1, 2.8], "Si in a cycle": [0, 0, 0, 0.28, 2.1, 6.3, 5.6], "Mo from the precursor alone": [0, 0, 0, 0, 0, 0, 0], "still_changing_in_the_last_cycle": "400 °C", "at_250_°C_where_the_cycles_give_no_growth": {"left_on_each_nm2": {"Si*": 18, "O*": 8.9, "Cl*": 0.066}, "most_limiting_step": "MoOCl* → MoO* + Cl*, in the dose and purge of MoOCl4. Its barrier on the bare face is 0.89 eV. Made ten times faster both ways, it raises the growth a few cycles later from 0.14 to 0.78, the most of 25 tried that pile up no residue. Over the last 20 of 200 more cycles the mean growth is 0.79 with that haste, and 0.14 without."}}, "RPBE": {"outcomes": {"50 °C": "no growth of Mo3Si, with solid SiO2 favoured", "75 to 100 °C": "no growth of Mo3Si, with solid SiO2 favoured; a dose converts or removes nearly all of the main solid within reach, so the amounts may depend on that assumed depth", "125 to 650 °C": "etching; a dose converts or removes nearly all of the main solid within reach, so the amounts may depend on that assumed depth"}, "°C": [100, 150, 200, 250, 300, 350, 400], "Mo in a cycle": [0, -3.2, -5.6, -11, -11, -11, -11], "Si in a cycle": [0, 0.64, -1.9, -3.8, -3.8, -3.8, -3.8], "Mo from the precursor alone": [-0.0055, 0, "etches all within reach", "etches all within reach", "etches all within reach", "etches all within reach", "etches all within reach"], "still_changing_in_the_last_cycle": "100 °C", "where_the_layer_swings_from_cycle_to_cycle_so_that_the_last_ones'_mean_is_given": "75 and 150 to 225 °C", "at_100_°C_where_the_cycles_give_no_growth": {"left_on_each_nm2": {"O*": 12, "SiO*": 5.5, "Si*": 0.96}}}, "rev-vdW-DF2, if every adsorbate crowds every other": {"50 °C": "no growth of Mo3Si, with solid MoCl2 favoured", "75 to 200 °C": "no growth of Mo3Si, with solid SiO2 favoured", "225 °C": "no growth of Mo3Si, with solid SiO2 favoured; a dose converts or removes nearly all of the main solid within reach, so the amounts may depend on that assumed depth", "250 to 300 °C": "etching, with solid SiO2 favoured; a dose converts or removes nearly all of the main solid within reach, so the amounts may depend on that assumed depth", "325 °C": "no growth of Mo3Si, with solid SiO2 favoured; a dose converts or removes nearly all of the main solid within reach, so the amounts may depend on that assumed depth", "350 to 400 °C": "self-limited growth, off the film's composition, with solid SiO2 favoured; a dose converts or removes nearly all of the main solid within reach, so the amounts may depend on that assumed depth", "425 to 650 °C": "etching; a dose converts or removes nearly all of the main solid within reach, so the amounts may depend on that assumed depth"}, "rev-vdW-DF2, if a metal atom can join or leave the film with one halogen, as at a kink": {"50 to 75 °C": "etching, with solid SiO2 favoured; a dose converts or removes nearly all of the main solid within reach, so the amounts may depend on that assumed depth", "100 to 225 °C": "no growth of Mo3Si, with solid SiO2 favoured", "250 to 650 °C": "etching; a dose converts or removes nearly all of the main solid within reach, so the amounts may depend on that assumed depth"}}, "one_simulated_cycle": {"about": "Cycle 100 of rev-vdW-DF2's simulation at 325 °C, on each nm². Only the largest amounts are given.", "doses": [{"dose": "MoOCl4", "gases_given_off_less_taken_up": {"MoOCl4(g)": -130, "MoOCl3(g)": 93, "Cl2(g)": 22, "SiCl4(g)": 19, "MoO2Cl2(g)": 18, "MoCl4(g)": 14, "SiCl2(g)": 9.3}, "left_after_its_purge": {"O*": 6.6, "Cl*": 2.7, "MoCl3*": 0.12, "MoOCl*": 0.068}, "change_in_solids": {"Mo(s)": 8.2, "MoSi2(s)": -5.0}}, {"dose": "SiH3Cl", "gases_given_off_less_taken_up": {"H2(g)": 93, "SiH3Cl(g)": -67, "SiCl2(g)": 22, "SiH2Cl2(g)": 6.2, "SiCl4(g)": 2.5, "SiHCl3(g)": 1.2, "HCl(g)": 0.55}, "left_after_its_purge": {"Si*": 18, "O*": 6.8}, "change_in_solids": {"MoSi2(s)": 8.4, "Mo(s)": -8.2}}], "atoms_still_piling_up_in_each_cycle": {"O": 0.011}}, "simulated_window_up_to_400_°C": {"rev-vdW-DF2": "none", "r²SCAN+rVV10": "none", "optB88-vdW": "none", "RPBE": "none", "agreement": "No functional has one.", "rev-vdW-DF2, if every adsorbate crowds every other": "none", "rev-vdW-DF2, if a metal atom can join or leave the film with one halogen, as at a kink": "none", "self-limited growth, without the window's other conditions": {"rev-vdW-DF2": "250 to 400 °C", "r²SCAN+rVV10": "none", "optB88-vdW": "275 to 400 °C", "RPBE": "none"}}}